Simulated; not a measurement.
{"formula": "ZrTi2Ge", "space_group": "Cmcm", "property": "plasma frequency and Fermi velocity", "method": {"name": "r²SCAN", "program": "The DFT code and BoltzTraP2 26.3.1", "known_error": "In our tests on 28 metals, its plasma frequencies missed the measured ones by 13% in the median and were mostly too high, most of all in the magnets Fe and FeSn, at 1.7 and 2.6 times the measured."}, "notes": ["BoltzTraP2 interpolated the bands from 258 irreducible k-points. The sums over the Fermi surface are at 300 K, without spin–orbit coupling. The plasma frequency is Drude's, unscreened. All electrons are taken to have one mean free path λ, which isn't calculated. Correlations that make electrons heavier are left out."], "caution": "The crystal's structure or ground state is in some doubt; see the notes after the results.", "structure": {"cell": {"a": 3.533, "b": 10.263, "c": 8.018}, "sites": [["Zr", "4c", 0, 0.056, 0.25], ["Ti", "8f", 0, 0.3623, 0.0406], ["Ge", "4c", 0, 0.7688, 0.25]], "relaxed_in": "r²SCAN", "starting_structure": "a calculated one from the Alexandria database"}, "values": {"plasma_frequency_eV": 3.13, "rms_fermi_velocity_1e5_m_per_s": 2.76, "resistivity_times_mean_free_path_1e-16_ohm_m2": 14.3, "lowest_plasma_frequency_eV": 2.03, "highest_plasma_frequency_eV": 4.0, "resistivity_times_mean_free_path_along_best_axis_1e-16_ohm_m2": 8.81, "resistivity_times_mean_free_path_along_worst_axis_1e-16_ohm_m2": 31.2}, "ground_state": {"method": "r²SCAN", "program": "dft", "energy_above_hull_meV_per_atom": 95, "magnetic_order": "none"}, "notes_on_the_results": {"notes": ["The plasma frequency is 4.00 eV along a, 3.06 along c and 2.03 along b, with a root mean square of 3.13. On their own k-mesh, these sums have 0.90 states per eV and atom at the Fermi level.", "The resistivity times λ is 8.81 × 10⁻¹⁶ Ω m² along a, 15.5 along c and 31.2 along b, with a harmonic mean of 14.3.", "The remaining notes are on the crystal's structure and ground state.", "Another structure of this formula, one from Alexandria in space group Cmcm too but with its atoms arranged differently, lies 91 meV per atom below the crystal."]}, "run_times": {"this_property": ["r²SCAN single point with band energies (8 atoms, 288 k-points, bands at 120 k-points): 34 s on 4 vCPUs (Intel Xeon).", "r²SCAN single point with band energies, 2 runs (8 atoms, 288 k-points): 13 s (bands at 258 k-points) and 18 s (bands at 320 k-points) on 16 vCPUs (Intel Xeon).", "BoltzTraP2, band interpolation and Boltzmann transport, 2 runs (8 atoms, 6 bands): 3 s (120 irreducible k-points) and 3 s (258 irreducible k-points) on 4 vCPUs (Intel Xeon).", "Together these used 11 vCPU-minutes."]}}